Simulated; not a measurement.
{"formula": "Ca3BiO6", "space_group": "R-3", "property": "orbital make-up of the electronic states", "method": {"name": "r²SCAN, with Löwdin's projections of the states", "program": "our DFT code", "known_error": "In our tests on 61 crystals, our DFT code and VASP agreed within 0.05 eV on a centre and 1 point on a share nine times in ten, but another choice of orbitals often changes a share by 10 to 60% of itself, and typically moves a centre by 0.1 eV, or by 0.3 for an early metal's d and 0.7 for a metal's p."}, "notes": ["Our DFT code projects the states on free atoms' orbitals, made orthogonal by Löwdin's method, and our own script averages over energy, so counts and shares are approximate.", "A shell's centre is the mean energy of the middle 80% of its filled states, over all its element's atoms, and its marks are the means around their 10% and 90% points. Its count includes its share of the bonds, so a formally empty shell has one too.", "What a shell has below the lowest energy that is counted, as in the 2s bands of N, O and F, is left out, so its count can be short.", "Energies are from the Fermi level, and states are counted down to −12 eV, or −17 for Bi 6s. A shell may have gaps between its marks, so its centre is a mean and needn't be a level. Weight in a distant band can pull a mark far out, and the centre too.", "Densities of states are of both spins, and are converged to about 5%, except beside narrow peaks and in dips. Those at the Fermi level are averaged over about 0.1 eV, so beside a steep edge they take in its tail.", "The rest of the states lies in shells that aren't named, such as most elements' outer s, or in no orbital, as between the atoms. Most metals' empty p shells aren't projected on, so their neighbours' counts and shares take in part of that weight.", "The empty d shell of Ca is projected on for the shares, and not for the counts.", "The d shell of Ca is wide enough to take in part of the neighbours' states, so its weight at the Fermi level can be too high.", "These states are calculated without spin–orbit coupling, which would split Bi 6p.", "The remaining notes are on the crystal's structure and ground state.", "Without a U, r²SCAN can turn an insulating oxide or halide with moments into a metal.", "r²SCAN can give a metal moments that are too large, or that the real one lacks, and can choose the wrong order."], "values": {"filled_shells": {"Bi 6s": {"electrons_per_atom": 0.9, "centre_eV": -7.88, "lower_mark_eV": -8.0, "upper_mark_eV": -7.8}, "Bi 6p": {"electrons_per_atom": 1.1, "centre_eV": -3.25, "lower_mark_eV": -3.5, "upper_mark_eV": -2.9}, "O 2p": {"electrons_per_atom": 5.1, "centre_eV": -1.26, "lower_mark_eV": -3.3, "upper_mark_eV": -0.3}}, "states_at_the_fermi_level_per_eV_per_atom": 0.67, "mean_states_per_eV_per_atom_in_ranges_from_the_fermi_level": {"−1.5 to 0 eV": 1.43, "−0.3 to 0 eV": 0.72, "0 to 0.3 eV": 0.34, "0 to 1.5 eV": 0.068}, "shares_at_the_fermi_level_percent": {"O 2p": 95, "Ca 3d": 3, "the rest": 2}, "states_at_the_fermi_level_per_eV_per_atom_of_its_element": {"Ca 3d": 0.069, "Bi 6s": 0.002, "Bi 6p": 0.005, "O 2p": 1.06}}, "structure": {"cell": {"a": 9.63, "c": 11.329}, "sites": [["Ca", "18f", 0.0385, 0.2675, 0.2084], ["Bi", "3a", 0, 0, 0], ["Bi", "3b", 0, 0, 0.5], ["O", "18f", 0.0268, 0.1816, 0.8844], ["O", "18f", 0.0286, 0.2007, 0.4046]], "relaxed_in": "r²SCAN", "starting_structure": "a calculated one from the Alexandria database"}, "ground_state": {"method": "r²SCAN", "program": "our DFT code", "energy_above_hull_meV_per_atom": 86, "magnetic_order": "ferromagnetic"}, "notes_on_the_results": {"notes": ["Within 1.5 eV of the Fermi level the density of states, per eV and atom and averaged over about 0.1 eV, is highest (2.11) at −0.50 eV. It stays above half of that from −1.38 to −0.28 eV. Within 1.5 eV of the Fermi level it is lowest (0.000) at the upper end of that range."]}, "run_times": {"this_property": ["Our DFT code, r²SCAN single point with density of states, 2 runs (20 atoms, 6×6×6 k-mesh, 10×10×10 k-mesh for the density of states, spin-polarised): 82 to 83 s each on 16 vCPUs (AMD EPYC).", "Of these, the runs added for the analysis of the shells (methods run: r²SCAN) used 22 vCPU-minutes.", "Of these, the runs added for the analysis of the Fermi level (methods run: r²SCAN) used 22 vCPU-minutes.", "A calculation may also rest on runs that weren't added for it."]}}